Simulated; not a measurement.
{"formula": "Fe2Si2O7", "space_group": "P2_1/c", "property": "relaxed structure and formation energy", "method": {"name": "r²SCAN+U (U = 2.5 eV on Fe)", "program": "dft", "known_error": "On oxides and halides with a U in our tests, it missed measured formation enthalpies by 0.03 eV per atom and volumes by 1% on average. Its competing phases and elements may have used any of our builds. Put on one zero, their energies agreed within 0.13 meV per atom in nine of ten, but about one magnetic run in fifty ended in another state."}, "notes": ["A learned potential took the relaxation's first steps, and DFT finished it. No distortion of lower symmetry was looked for, except any that an order of spins or orbitals brings, so the crystal may be unstable against one.", "The hull is built from a list of measured and predicted phases of these elements, in the same method. Most of those were relaxed by a learned potential and then loosely by DFT, which in a few left the potential's cell as it was.", "The energies of the metals with a U, and of O₂, F₂ and Cl₂, each have a shift that is fitted to measured formation enthalpies.", "A label such as Fe1 counts that element's sites, in the structure's order.", "The formation energy is relative to Fe's fitted energy, diamond Si and O₂'s fitted energy.", "Our list of phases has no other structure of this formula, so none was compared.", "In our tests on oxides, the gap in r²SCAN with a U missed measured ones by 0.5 eV on average, and was about as often too wide as too narrow.", "r²SCAN+U can choose the wrong magnetic order, or give one to a crystal that really has none."], "values": {"formation_energy_eV_per_atom": -2.352, "energy_above_hull_meV_per_atom": 124, "band_gap_eV": 3.1, "gap_is_direct": true, "least_direct_gap_eV": 3.1, "density_g_per_cm3": 2.8, "volume_Å3_per_atom": 15.11, "magnetic_order": "antiferromagnetic", "kind_of_order_is_decided_in_this_method": true, "net_moment_μB_per_formula_unit": 0.0, "dimensions_of_bonding": 3, "is_polar": false, "nearest_neighbours_Å": {"Si–O": 1.6, "Fe–O": 1.83}, "neighbours": {"Fe1": "5 O at 1.83 to 2.14 Å", "Fe2": "4 O at 1.83 to 1.95 Å [FeO₄ tetrahedron, angles 100 to 116°]", "Si1 and Si2": "4 O at 1.60 to 1.68 Å [SiO₄ tetrahedron, angles 95 to 115°]", "O1 and O4": "1 Si at 1.64 to 1.68 Å and 2 Fe at 1.95 to 2.00 Å", "O2, O6 and O7": "1 Si at 1.60 Å and 1 Fe at 1.83 to 1.84 Å (Si–O–Fe 129 to 141°)", "O3": "2 Si at 1.60 and 1.62 Å (146° apart)", "O5": "1 Si at 1.65 Å and 2 Fe at 1.91 and 2.14 Å"}, "shortest_distances_of_other_pairs_Å": {"Fe–Si": 2.78, "Fe–Fe": 3.07, "Si–Si": 3.08}, "lowest_mixture_of_other_formulas": [{"formula": "SiO2", "space_group": "P3_221", "share_of_atoms": 0.545, "formation_energy_eV_per_atom": -3.12, "structure_is_from": "the Materials Project"}, {"formula": "Fe2O3", "space_group": "R-3c", "share_of_atoms": 0.455, "formation_energy_eV_per_atom": -1.703, "structure_is_from": "the Materials Project"}], "energy_above_that_mixture_meV_per_atom": 124}, "structure": {"cell": {"a": 5.191, "b": 12.852, "c": 10.658, "beta": 110.75}, "sites": [["Fe", "4e", 0.0795, 0.0526, 0.3896], ["Fe", "4e", 0.4076, 0.0038, 0.1721], ["Si", "4e", 0.1583, 0.6319, 0.4008], ["Si", "4e", 0.3471, 0.639, 0.9357], ["O", "4e", 0.1473, 0.5767, 0.0004], ["O", "4e", 0.1604, 0.1118, 0.1228], ["O", "4e", 0.2103, 0.7475, 0.8714], ["O", "4e", 0.2241, 0.5637, 0.2812], ["O", "4e", 0.3237, 0.5504, 0.8198], ["O", "4e", 0.3464, 0.1515, 0.4584], ["O", "4e", 0.369, 0.5958, 0.5441]], "relaxed_in": "r²SCAN+U (U = 2.5 eV on Fe)", "before_relaxation": {"source": "a calculated one from the Open Quantum Materials Database", "space_group": "P2_1/c", "cell": {"a": 5.161, "b": 12.761, "c": 10.578, "beta": 110.83}, "sites": [["Fe", "4e", 0.0846, 0.0536, 0.3921], ["Fe", "4e", 0.4117, 0.003, 0.1705], ["Si", "4e", 0.1512, 0.6329, 0.4019], ["Si", "4e", 0.3499, 0.6409, 0.9347], ["O", "4e", 0.151, 0.5781, 0.0023], ["O", "4e", 0.1688, 0.1131, 0.115], ["O", "4e", 0.198, 0.7468, 0.8621], ["O", "4e", 0.2135, 0.5601, 0.2835], ["O", "4e", 0.3349, 0.5485, 0.8223], ["O", "4e", 0.341, 0.1586, 0.4576], ["O", "4e", 0.3747, 0.6025, 0.5481]]}}, "notes_on_the_results": {"notes": ["Through its 5 O, Fe1 shares edges with 1 Fe and 1 Si, and corners with 2 Fe (Fe–O–Fe 113 to 127°) and 3 Si. Through its 4 O, Fe2 shares corners with 2 Fe (Fe–O–Fe 113 to 127°) and 4 Si. Through its 4 O, Si1 shares corners with 4 Fe and 1 Si (Si–O–Si 146°). Through its 4 O, Si2 shares an edge with 1 Fe, and corners with 3 Fe and 1 Si (Si–O–Si 146°).", "Occupations of the d shells' natural orbitals, out of 1 for each spin, with U = 2.5 eV on Fe: Fe1, majority 1.00 × 2, 0.99 × 3 and minority 0.23, 0.21, 0.17, 0.12, 0.07; Fe2, majority 0.99 × 5 and minority 0.22, 0.19, 0.16, 0.12, 0.11.", "The band gap is direct, at the zone-boundary point k = (0.5, 0, 0). The conduction bands are as low at the zone-boundary point k = (0.5, 0.5, 0), to within 0.01 eV. Here k is in the reciprocal axes of the conventional cell."]}, "run_times": {"relaxation_and_ground_state": ["The learned potential PET-OMat, first guess at the structure, which DFT may not use (44 atoms): 26 s on 4 vCPUs (Intel Xeon).", "r²SCAN+U single point, 65 runs: from 9 s (44 atoms, 24 k-points, spin-polarised, light settings) to 2.1 min (44 atoms, 60 k-points, spin-polarised) on 16 vCPUs, summing to 32 min.", "r²SCAN+U relaxation, 4 runs (44 atoms, 20 k-points, spin-polarised): from 47 s (6 steps) to 2.1 min (5 steps) on 16 vCPUs (Intel Xeon), summing to 5.1 min.", "r²SCAN+U single point with band energies, 2 runs (44 atoms, 60 k-points, spin-polarised): 90 s (bands at 60 k-points) and 2.0 min (bands at 20 k-points) on 16 vCPUs.", "Together these used 11 vCPU-hours."]}}